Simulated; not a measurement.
{"title": "CH₃(g) + H* → CH₄(g), at a surface Si atom on H-covered 4H-SiC(11-20)", "sort": "abstraction by a radical", "process": "epitaxy on 4H-SiC from the vapour, or its doping, pretreatment or contamination", "equation": "CH₃(g) + H* → CH₄(g)", "surface": "H-covered 4H-SiC(11-20): the unreconstructed a-plane. Each dangling bond bears H. The site is a surface Si atom. In the equation, * marks a group on the surface.", "molecules": ["the methyl radical"], "series": [{"series": "abstraction by a radical, as the face changes (reaction: CH₃(g) + H* → CH₄(g); crystal: 4H-SiC; cover of the other sites: H)", "what_changes": "the face", "here": "(11-20), at a surface Si atom"}, {"series": "abstraction by a radical, as the reaction changes (crystal: 4H-SiC; face: (11-20); cover of the other sites: H; at a surface Si atom)", "what_changes": "the reaction", "here": "CH₃(g) + H* → CH₄(g)"}], "method": {"slab": "The slab has 5 atomic layers, and was built at the bulk's r²SCAN+rVV10 lattice constants. Its lowest layer is held, as is the underside's ending of H. The top's reconstruction and cover were chosen, and weren't tested against others. For this record DFT relaxed all but the 32 held atoms of the slab's 112 (Si₄₀C₄₀H₃₂), in a periodic cell of 10.65 by 10.07 Å at 90° (1.07 nm²) that is 25 Å high.", "dft": "Plane-wave PAW DFT in our DFT code, with a cutoff of 510 eV (around which the plane waves fade out), a 2×2 mesh of k-points shifted from Γ by 0.5 and 0.5 of a step, Gaussian smearing of 0.02 eV and a dipole correction. Each gas is one molecule in a box, at the same cutoff. Structures were converged on r²SCAN+rVV10's own forces, to 0.03 eV/Å unless a doubt says otherwise, by our optimiser, in which a learned potential only chooses the next point. Each energy is then a single point with a search for lower electronic states, magnetic ones included. The values in HSE06-D3(BJ), rev-vdW-DF2, RPBE and ωB97M-V are such single points on r²SCAN+rVV10's structures, and not those methods' own minima or saddles. RPBE has no dispersion term, so can put a state that dispersion binds, as it does a large adsorbed molecule, far too high.", "search": "Paths were searched with the potential PET-MAD (PET-MAD-S 1.6, learned from r²SCAN without spin), with D3(BJ) added. From 1 choice of reacting atoms it relaxed 80 poses with the bonds half made, tried to climb from 5 of them to saddles, and drove the bonds from 10 other starts, and found 10 paths, repeats included. One of the lowest paths was then tried in DFT. Each saddle has a negative curvature in DFT, and was followed down on both sides. A lower path, or another reaction altogether, may exist. Any barrier between the gas and the path's start wasn't searched for in DFT.", "clusters": "A value “on a cluster” is the slab's in ωB97M-V, plus the named method's less ωB97M-V's on C4H13Si, which is cut from each structure around the reacting atoms, with H on its 7 cut bonds. A gas is its own cluster. Those runs are our DFT code's, all-electron and scalar-relativistic, with the functionals in x2c-TZVPPall with added diffuse functions, and with no counterpoise correction. CCSD(T) is on restricted Hartree–Fock orbitals, with a frozen core and frozen natural orbitals, in x2c-TZVPPall, and MP2 adds the step to x2c-QZVPPall with diffuse functions, without extrapolating. Whatever the cluster leaves out, such as most of a molecule's binding by dispersion, stays the hybrid's. As a test of the cut, the change from r²SCAN+rVV10 to ωB97M-V in the barrier differs by 0.01 eV between cluster and slab, or 7% of that value.", "zero_point_terms": "They are harmonic, from the vibrations of 11 atoms at and around the reacting bonds, with all the others held. Each is for r²SCAN+rVV10's own states, and needn't suit a method whose value is between others."}, "known_errors": ["This sort of step missed our check against measurements. Against 3 measured activation energies for an H atom to take hydrogen from silicon or diamond, with zero-point terms added and the lowest of our mechanisms for each, r²SCAN+rVV10 was off by 0.15 eV on average (131% of their mean size), and too low in each. Most of that error is diamond's, as silicon has almost no barrier.", "In 94 random steps of this kind, a second search with two to four times the tries found a path more than 0.1 eV lower, or one with no barrier, in 6, where barriers averaged 1.0 eV. Six slower ones hadn't ended, and neither search can find a mechanism that wasn't among its routes.", "On our structures, mostly of non-metals, VASP's single points repeated 133 of r²SCAN+rVV10's barriers to 0.008 eV on average (1% of their mean size), and 159 reaction energies to 0.012 eV (1%). A finer k-mesh moved such values by under 0.01 eV on average (under 1%), and by 0.17 eV at most.", "Energies are electronic ones, extrapolated to no smearing, with no zero-point, thermal or entropy terms and no spin–orbit coupling. They hold for this slab and coverage, and the slab's size wasn't varied for this case."], "reacting_bonds": {"site_and_mechanism": "the radical bonds to the H atom", "bonds_to_form": ["C113–H111"], "bonds_to_break": ["Si9–H111"]}, "outcome": "One saddle was found on the path.", "values": [{"quantity": "barrier", "definition": "The energy of the saddle less that of the path's start.", "eV": {"r²SCAN+rVV10": 0.2, "CCSD(T) on a cluster": 0.37, "HSE06-D3(BJ)": 0.18, "rev-vdW-DF2": 0.09, "RPBE": 0.18, "ωB97M-V": 0.35}, "agreement": "The slab's 4 methods with dispersion span 0.26 eV, or 130% of r²SCAN+rVV10's value.", "zero_point_term_to_add_eV": {"r²SCAN+rVV10": -0.02}}, {"quantity": "saddle's energy from the gas", "definition": "The energy of the saddle less that of the reactants apart. It's negative where the saddle lies below the gas's level.", "eV": {"r²SCAN+rVV10": 0.07, "CCSD(T) on a cluster": 0.21, "HSE06-D3(BJ)": 0.01, "rev-vdW-DF2": -0.06, "RPBE": 0.23, "ωB97M-V": 0.19}, "agreement": "The slab's 4 methods with dispersion disagree on the sign, and span 0.25 eV. RPBE, without dispersion, has the same sign as r²SCAN+rVV10.", "zero_point_term_to_add_eV": {"r²SCAN+rVV10": 0.01}}, {"quantity": "reverse barrier", "definition": "The energy of the saddle less that of the path's end.", "eV": {"r²SCAN+rVV10": 0.98, "CCSD(T) on a cluster": 1.1, "HSE06-D3(BJ)": 0.99, "rev-vdW-DF2": 0.99, "RPBE": 1.13, "ωB97M-V": 1.05}, "agreement": "The slab's 4 methods with dispersion span 0.07 eV, or 7% of r²SCAN+rVV10's value.", "zero_point_term_to_add_eV": {"r²SCAN+rVV10": -0.18}}, {"quantity": "largest rise", "definition": "Each method's own largest rise from one state to a later one, between the reactants and the products, among the states that it calculated. In r²SCAN+rVV10 it's from the path's start to the saddle.", "eV": {"r²SCAN+rVV10": 0.2, "CCSD(T) on a cluster": 0.37, "HSE06-D3(BJ)": 0.18, "rev-vdW-DF2": 0.14, "RPBE": 0.23, "ωB97M-V": 0.35}, "agreement": "The slab's 4 methods with dispersion span 0.21 eV, or 105% of r²SCAN+rVV10's value.", "zero_point_term_to_add_eV": {"r²SCAN+rVV10": -0.02}}, {"quantity": "adsorption energy", "definition": "The energy of the path's start less that of the reactants apart. It's negative where the gas binds, before it reacts. Only places near the reacting sites were searched.", "eV": {"r²SCAN+rVV10": -0.14, "CCSD(T) on a cluster": -0.16, "HSE06-D3(BJ)": -0.17, "rev-vdW-DF2": -0.15, "RPBE": 0.05, "ωB97M-V": -0.16}, "agreement": "The slab's 4 methods with dispersion agree on the sign, and span 0.03 eV, or 21% of r²SCAN+rVV10's value. RPBE, without dispersion, has the opposite sign to r²SCAN+rVV10.", "zero_point_term_to_add_eV": {"r²SCAN+rVV10": 0.04}}, {"quantity": "reaction energy", "definition": "The energy of the products apart less that of the reactants apart. It's negative where the step releases energy. The surface after was relaxed from this path's end, and may not be in its lowest form.", "eV": {"r²SCAN+rVV10": -0.77, "CCSD(T) on a cluster": -0.72, "HSE06-D3(BJ)": -0.81, "rev-vdW-DF2": -0.91, "RPBE": -0.96, "ωB97M-V": -0.71}, "agreement": "The slab's 4 methods with dispersion agree on the sign, and span 0.20 eV, or 26% of r²SCAN+rVV10's value. RPBE, without dispersion, has the same sign as r²SCAN+rVV10.", "zero_point_term_to_add_eV": {"r²SCAN+rVV10": 0.16}}, {"quantity": "reaction energy before anything leaves", "definition": "The energy of the path's end less that of the reactants apart.", "eV": {"r²SCAN+rVV10": -0.91, "CCSD(T) on a cluster": -0.89, "HSE06-D3(BJ)": -0.98, "rev-vdW-DF2": -1.05, "RPBE": -0.91, "ωB97M-V": -0.86}, "agreement": "The slab's 4 methods with dispersion agree on the sign, and span 0.19 eV, or 21% of r²SCAN+rVV10's value. RPBE, without dispersion, has the same sign as r²SCAN+rVV10.", "zero_point_term_to_add_eV": {"r²SCAN+rVV10": 0.2}}, {"quantity": "desorption energy of what leaves", "definition": "The energy of the products apart less that of the path's end. It includes the surface's relaxation afterwards, and no barrier to it was searched for.", "eV": {"r²SCAN+rVV10": 0.14, "CCSD(T) on a cluster": 0.17, "HSE06-D3(BJ)": 0.17, "rev-vdW-DF2": 0.14, "RPBE": -0.06, "ωB97M-V": 0.16}, "agreement": "The slab's 4 methods with dispersion agree on the sign, and span 0.03 eV, or 21% of r²SCAN+rVV10's value. RPBE, without dispersion, has the opposite sign to r²SCAN+rVV10.", "zero_point_term_to_add_eV": {"r²SCAN+rVV10": -0.03}}], "rate_constants": {"about": "log₁₀ of rates in s⁻¹ over one saddle at one site, by harmonic transition-state theory. Each takes its method's energies, and r²SCAN+rVV10's quantum vibrations of the atoms that the zero-point terms cover, with those under 50 cm⁻¹ raised to that. The spread is that of the methods with dispersion. It isn't the whole error, since tunnelling, other paths, anharmonic motion and the other atoms' entropy are left out. None is given where a barrier is too low for the theory, or from a molecule that the method binds by under 3kT. They haven't been checked against measurements, and aren't rates of growth or etching.", "tables": [{"of": "From the gas over the saddle. It's for a free site and an ideal gas at 1 Torr, and holds while adsorbed molecules mostly desorb again. None is given where they would mostly fill the site.", "rates": [{"celsius": 1100, "log10_per_second": {"r²SCAN+rVV10": 3.8, "CCSD(T) on a cluster": 3.2, "HSE06-D3(BJ)": 4.0, "rev-vdW-DF2": 4.2, "RPBE": 3.2, "ωB97M-V": 3.3}, "spread_in_decades": 1.0}, {"celsius": 1350, "log10_per_second": {"r²SCAN+rVV10": 3.9, "CCSD(T) on a cluster": 3.5, "HSE06-D3(BJ)": 4.1, "rev-vdW-DF2": 4.3, "RPBE": 3.4, "ωB97M-V": 3.6}, "spread_in_decades": 0.8}, {"celsius": 1600, "log10_per_second": {"r²SCAN+rVV10": 4.1, "CCSD(T) on a cluster": 3.7, "HSE06-D3(BJ)": 4.2, "rev-vdW-DF2": 4.4, "RPBE": 3.6, "ωB97M-V": 3.8}, "spread_in_decades": 0.7}]}]}, "notes": ["Where two minima follow each other on the path, the saddle between them wasn't located. They can differ in conformation or in bonding.", "In the potential, 10 of the 10 paths that were found reached the product with no saddle."], "states": {"about": "All of these are r²SCAN+rVV10's, unless a key names another method. An atom's number is its place in the cell, and a bonded neighbour is any atom within about 1.3 times the sum of the covalent radii, which at a saddle can be a mere contact. Energies count from the surface before the step, with any arriving gas far away. An imaginary wavenumber is from DFT's curvature along a direction that the optimiser's model gave, so its size is a lower limit. Stiff vibrations are the harmonic ones above 1300 cm⁻¹, of the atoms around the reacting bonds alone. Atoms' moments are Hirshfeld's. A slab's gap and edges are those of the whole thin slab at its k-points, surface states and underside included, so they aren't the material's own. Those points omit Γ, so they can overstate even the slab's gap, and serve only to compare states. Where a molecule has no bound empty level, its LUMO is a state of its box. The dipole is the whole cell's, and is positive where its positive end is on top.", "in_order": [{"state": "the surface before the step", "is": "a minimum", "lengths_Å": {"Si9–H111": 1.49}, "stiff_vibrations_per_cm": [2159, 3022, 3038], "bonded_neighbours_Å": {"Si9": "H111 1.49, C8 1.87, C11 1.87, C23 1.88", "H111": "Si9 1.49"}, "bader_charges_e": {"Si9": 2.88, "H111": -0.71}, "gap_eV": {"r²SCAN+rVV10": 3.95, "HSE06-D3(BJ)": 4.53}, "band_edges_from_the_vacuum_eV": {"r²SCAN+rVV10": {"highest_filled": -5.6, "lowest_empty": -1.65}, "HSE06-D3(BJ)": {"highest_filled": -5.99, "lowest_empty": -1.46}}, "dipole_e_Å": 0.0}, {"state": "the arriving gas", "is": "a molecule of CH₃", "stiff_vibrations_per_cm": [1402, 1403, 3114, 3293, 3294], "bonded_neighbours_Å": {"C113": "H116 1.08, H115 1.08, H114 1.08"}, "bader_charges_e": {"C113": -0.1}, "moments_muB": {"molecule": 1.0, "C113": 0.82}, "homo_lumo_gap_eV": {"r²SCAN+rVV10": 3.84, "HSE06-D3(BJ)": 4.4}}, {"state": "the path's start", "is": "a minimum", "energy_eV": -0.14, "lengths_Å": {"C113–H111": 3.23, "Si9–H111": 1.49}, "stiff_vibrations_per_cm": [1396, 1401, 2163, 3020, 3039, 3110, 3286, 3291], "bonded_neighbours_Å": {"Si9": "H111 1.49, C8 1.87, C11 1.87, C23 1.88", "H111": "Si9 1.49", "C113": "H115 1.08, H114 1.08, H116 1.08"}, "bader_charges_e": {"Si9": 2.88, "H111": -0.71, "C113": -0.1, "sum over the atoms from the gas": 0.01}, "moments_muB": {"cell": 1.0, "C113": 0.78}, "gap_eV": {"r²SCAN+rVV10": 3.23, "HSE06-D3(BJ)": 3.79}, "dipole_e_Å": 0.01}, {"state": "intermediate 1", "is": "a minimum", "energy_eV": -0.13, "lengths_Å": {"C113–H111": 3.0, "Si9–H111": 1.49}}, {"state": "the saddle", "is": "a saddle", "energy_eV": 0.07, "lengths_Å": {"C113–H111": 1.65, "Si9–H111": 1.6}, "angles_deg": {"Si9–H111–C113": 167}, "imaginary_wavenumber_per_cm": 760, "stiff_vibrations_per_cm": [1405, 1413, 3021, 3030, 3083, 3237, 3241], "bonded_neighbours_Å": {"Si9": "H111 1.60, C8 1.87, C11 1.88, C23 1.88", "H111": "Si9 1.60", "C113": "H115 1.08, H116 1.08, H114 1.08"}, "bader_charges_e": {"Si9": 2.72, "H111": -0.51, "C113": -0.11}, "moments_muB": {"cell": 1.0, "C113": 0.55, "Si9": 0.17}, "gap_eV": {"r²SCAN+rVV10": 2.08, "HSE06-D3(BJ)": 2.64}, "dipole_e_Å": 0.0}, {"state": "the path's end", "is": "a minimum", "energy_eV": -0.91, "lengths_Å": {"C113–H111": 1.09, "Si9–H111": 3.42}, "bonded_neighbours_Å": {"Si9": "C8 1.87, C11 1.88, C23 1.88", "H111": "C113 1.09", "C113": "H115 1.09, H116 1.09, H114 1.09, H111 1.09"}, "bader_charges_e": {"Si9": 2.15, "H111": 0.0, "C113": 0.0}, "moments_muB": {"cell": 1.0, "Si9": 0.58}, "gap_eV": {"r²SCAN+rVV10": 1.9, "HSE06-D3(BJ)": 2.33}, "dipole_e_Å": 0.0}, {"state": "the surface after the step", "is": "a minimum", "stiff_vibrations_per_cm": [3028, 3034], "bonded_neighbours_Å": {"Si9": "C8 1.87, C11 1.88, C23 1.88"}, "bader_charges_e": {"Si9": 2.15}, "moments_muB": {"cell": 1.0, "Si9": 0.6}, "gap_eV": {"r²SCAN+rVV10": 1.9, "HSE06-D3(BJ)": 2.34}, "band_edges_from_the_vacuum_eV": {"r²SCAN+rVV10": {"highest_filled": -4.56, "lowest_empty": -2.65}, "HSE06-D3(BJ)": {"highest_filled": -4.84, "lowest_empty": -2.5}}, "dipole_e_Å": -0.01}, {"state": "the leaving gas", "is": "a molecule of CH₄", "lengths_Å": {"C113–H111": 1.09}, "bonded_neighbours_Å": {"H111": "C113 1.09", "C113": "H116 1.09, H115 1.09, H111 1.09, H114 1.09"}, "bader_charges_e": {"H111": -0.01, "C113": 0.02}, "homo_lumo_gap_eV": {"r²SCAN+rVV10": 9.73, "HSE06-D3(BJ)": 10.18}}]}, "structures": {"about": "Positions in Å of the reacting groups and the atoms that hold them, with the vacuum along +z. The slab is periodic in its plane, so two bonded atoms may be printed a cell apart. The minima and saddles are r²SCAN+rVV10's.", "the path's start": "C8 6.19 4.39 13.31; Si9 4.44 5.05 13.34; C11 4.46 6.92 13.32; C23 3.55 4.41 11.81; H111 3.76 4.59 14.58; C113 2.82 2.44 16.80; H114 2.47 1.42 16.72; H115 3.88 2.64 16.79; H116 2.12 3.25 16.90", "the saddle": "C8 6.19 4.39 13.32; Si9 4.44 5.05 13.34; C11 4.45 6.92 13.32; C23 3.55 4.40 11.81; H111 3.75 4.60 14.71; C113 3.27 4.40 16.28; H114 2.73 3.46 16.23; H115 4.24 4.38 16.76; H116 2.68 5.29 16.42", "the path's end": "C8 6.19 4.38 13.32; Si9 4.45 5.05 13.33; C11 4.45 6.93 13.32; C23 3.55 4.40 11.81; H111 2.80 4.32 16.24; C113 1.91 4.18 16.86; H114 1.35 3.32 16.50; H115 2.22 4.00 17.89; H116 1.29 5.07 16.81"}, "run_times": ["relaxations with the learned potential PET-MAD and D3(BJ) (112 atoms): 26 s on 8 vCPUs (AMD EPYC).", "search for the step's paths with the learned potential PET-MAD and D3(BJ) (116 atoms): 779 s on 16 vCPUs (AMD EPYC).", "r²SCAN+rVV10 relaxation in our DFT code, with the learned potential PET-MAD choosing the steps, 2 runs (111 to 112 atoms): 39 to 202 s each on 16 vCPUs (AMD EPYC, Intel Xeon).", "r²SCAN+rVV10 single point in our DFT code, with a search for lower electronic states, 6 runs (111 to 116 atoms): 84 to 324 s each on 16 vCPUs (AMD EPYC, Intel Xeon).", "r²SCAN+rVV10 relaxation of a molecule in our DFT code, with the learned potential PET-MAD choosing the steps, 2 runs (4 to 5 atoms): 17 to 38 s each on 8 vCPUs (AMD EPYC, Intel Xeon).", "r²SCAN+rVV10 single point of a molecule in our DFT code, with a search for lower electronic states, 2 runs (4 to 5 atoms): 19 to 62 s each on 8 vCPUs (AMD EPYC, Intel Xeon).", "r²SCAN+rVV10 search for saddles and their ends in our DFT code, with the learned potential PET-MAD choosing the steps (116 atoms): 3,480 s on 16 vCPUs (Intel Xeon).", "rev-vdW-DF2 single point of a molecule in our DFT code, with a search for lower electronic states, 2 runs (4 to 5 atoms): 12 to 23 s each on 8 vCPUs (AMD EPYC, Intel Xeon).", "RPBE single point of a molecule in our DFT code, with a search for lower electronic states, 2 runs (4 to 5 atoms): 8 to 29 s each on 8 vCPUs (AMD EPYC, Intel Xeon).", "HSE06-D3(BJ) single point of a molecule in our DFT code, with a search for lower electronic states, 2 runs (4 to 5 atoms): 12 to 19 s each on 8 vCPUs (AMD EPYC, Intel Xeon).", "ωB97M-V single point of a molecule in our DFT code, with a search for lower electronic states, 2 runs (4 to 5 atoms): 27 to 75 s each on 8 vCPUs (AMD EPYC, Intel Xeon).", "rev-vdW-DF2 single point in our DFT code, with a search for lower electronic states (112 atoms): 47 s on 16 vCPUs (AMD EPYC).", "RPBE single point in our DFT code, with a search for lower electronic states (112 atoms): 37 s on 16 vCPUs (AMD EPYC).", "HSE06-D3(BJ) single point in our DFT code, with a search for lower electronic states (112 atoms): 356 s on 16 vCPUs (Intel Xeon).", "ωB97M-V single point in our DFT code, with a search for lower electronic states (112 atoms): 2,297 s on 16 vCPUs (AMD EPYC 9755).", "rev-vdW-DF2 single points on 4 structures in our DFT code, with a search for lower electronic states (116 atoms): 347 s on 16 vCPUs (Intel Xeon).", "RPBE single points on 4 structures in our DFT code, with a search for lower electronic states (116 atoms): 417 s on 16 vCPUs (Intel Xeon).", "HSE06-D3(BJ) single points on 4 structures in our DFT code, with a search for lower electronic states (116 atoms): 1,159 s on 16 vCPUs (AMD EPYC).", "ωB97M-V single points on 4 structures in our DFT code, with a search for lower electronic states (116 atoms): 3,931 s on 16 vCPUs (AMD EPYC).", "r²SCAN+rVV10 force constants by finite differences in our DFT code, 5 runs (111 to 116 atoms): 278 to 1,340 s each on 16 vCPUs (AMD EPYC, Intel Xeon).", "r²SCAN+rVV10 force constants by finite differences in our DFT code, 2 runs (4 to 5 atoms): 78 to 108 s each on 8 vCPUs (AMD EPYC, Intel Xeon).", "single points of a molecule or a capped cluster in HSE06-D3(BJ), ωB97M-V, r²SCAN+rVV10, in a triple-zeta basis, in our DFT code, 7 runs (4 to 18 atoms): 3 to 29 s each on 8 vCPUs (AMD EPYC, Intel Xeon).", "CCSD(T) of a molecule or a capped cluster in a triple-zeta basis, with MP2 in a quadruple-zeta one, in our DFT code, 7 runs (4 to 18 atoms): 3 to 168 s each on 8 vCPUs (AMD EPYC, Intel Xeon)."]}